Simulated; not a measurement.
{"formula": "Sr2ZnAs2", "space_group": "Cmc2_1", "property": "orbital make-up of the electronic states", "method": {"name": "r²SCAN+rVV10, with Löwdin's projections of the states", "program": "our DFT code", "known_error": "In our tests on 61 crystals, our DFT code and VASP agreed within 0.05 eV on a centre and 1 point on a share nine times in ten, but another choice of orbitals often changes a share by 10 to 60% of itself, and typically moves a centre by 0.1 eV, or by 0.3 for an early metal's d and 0.7 for a metal's p."}, "notes": ["Our DFT code projects the states on free atoms' orbitals, made orthogonal by Löwdin's method, and our own script averages over energy, so counts and shares are approximate.", "A shell's centre is the mean energy of the middle 80% of its filled states, over all its element's atoms, and its marks are the means around their 10% and 90% points. Its count includes its share of the bonds, so a formally empty shell has one too.", "In our tests against measurement (in arXiv:1505.05245 and arXiv:2007.11150), r²SCAN put the d states of Zn and Cd 1.6 to 3.2 eV too high.", "Energies are from the valence-band top, and states are counted down to −17 eV. A shell may have gaps between its marks, so its centre is a mean and needn't be a level. Weight in a distant band can pull a mark far out, and the centre too.", "The shares of the highest filled and the lowest empty state are means over any states that are degenerate with them. Those within 0.3 eV can differ, since a flatter band nearby can outweigh that state.", "The rest of the states lies in shells that aren't named, such as most elements' outer s, or in no orbital, as between the atoms. At the lowest empty state it is so large that the named shells are a poor description. Most metals' empty p shells aren't projected on, so their neighbours' counts and shares take in part of that weight.", "The empty d shell of Sr is projected on for the shares, and not for the counts.", "The d shell of Sr is wide enough to take in part of the neighbours' states, so its weight in the filled states can be too high."], "caution": "The crystal's structure or ground state is in some doubt; see the notes after the results.", "structure": {"cell": {"a": 4.323, "b": 16.443, "c": 7.539}, "sites": [["Sr", "4a", 0, 0.0326, 0], ["Sr", "4a", 0, 0.2065, 0.3288], ["Zn", "4a", 0, 0.4075, 0.1462], ["As", "4a", 0, 0.1659, 0.7259], ["As", "4a", 0, 0.4372, 0.7949]], "relaxed_in": "r²SCAN+rVV10", "starting_structure": "a calculated one from the Open Quantum Materials Database"}, "values": {"filled_shells": {"Zn 3d": {"electrons_per_atom": 10.0, "centre_eV": -7.1, "lower_mark_eV": -7.2, "upper_mark_eV": -7.0}, "As 4s": {"electrons_per_atom": 1.8, "centre_eV": -10.14, "lower_mark_eV": -10.6, "upper_mark_eV": -7.8}, "As 4p": {"electrons_per_atom": 4.8, "centre_eV": -1.78, "lower_mark_eV": -3.8, "upper_mark_eV": -0.8}}, "shares_within_0.3_eV_of_the_valence_band_top_percent": {"As 4p": 84, "Sr 4d": 12, "Zn 3d": 1, "the rest": 2}, "shares_within_0.3_eV_of_the_conduction_band_bottom_percent": {"Sr 4d": 34, "As 4s": 16, "As 4p": 15, "the rest": 35}, "shares_of_the_highest_filled_state_percent": {"As 4p": 89, "Sr 4d": 8, "Zn 3d": 1, "the rest": 2}, "shares_of_the_lowest_empty_state_percent": {"As 4s": 24, "Sr 4d": 22, "As 4p": 9, "the rest": 45}}, "ground_state": {"method": "r²SCAN+rVV10", "program": "our DFT code", "energy_above_hull_meV_per_atom": 5, "magnetic_order": "none"}, "notes_on_the_results": {"notes": ["The remaining notes are on the crystal's structure and ground state.", "The crystal lies 5 meV per atom above another structure of this formula, one built by analogy with a form of Ba₂ZnAs₂, in space group Ibam.", "At its size, the gap in r²SCAN+rVV10 is typically 20 to 40% too narrow, by our tests, and can be under half the real one."]}, "run_times": {"this_property": ["Our DFT code, r²SCAN+rVV10 single point with density of states, 2 runs (10 atoms, 196 k-points, 1,352-point k-mesh for the density of states): 61 to 70 s each on 16 vCPUs (AMD EPYC).", "Of these, the runs added for the analysis of the shells (methods run: r²SCAN+rVV10) used 19 vCPU-minutes.", "Of these, the runs added for the analysis of the band edges (methods run: r²SCAN+rVV10) used 16 vCPU-minutes.", "A calculation may also rest on runs that weren't added for it."]}}